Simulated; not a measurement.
{"formula": "Ge7F16", "space_group": "Cc", "property": "relaxed structure and formation energy", "method": {"name": "r²SCAN+rVV10", "program": "dft", "known_error": "On layered crystals in our tests, it missed measured formation enthalpies by 0.08 eV per atom and volumes by 1.9% on average; but in 131 F-rich crystals, r²SCAN+rVV10, mostly without a U, made every volume smaller than the measured one, by 6% on average. Its competing phases and elements may have used any of our builds. Put on one zero, their energies agreed within 0.13 meV per atom in nine of ten, but about one magnetic run in fifty ended in another state."}, "notes": ["A learned potential took the relaxation's first steps, and DFT finished it. No distortion of lower symmetry was looked for, except any that an order of spins or orbitals brings, so the crystal may be unstable against one.", "The hull is built from a list of measured and predicted phases of these elements, in the same method. Most of those were relaxed by a learned potential and then loosely by DFT, which in a few left the potential's cell as it was.", "A label such as Ge1 counts that element's sites, in the structure's order.", "The formation energy is relative to diamond Ge and F₂ molecules.", "Our list of phases has no other structure of this formula, so none was compared.", "The gap of a halide in r²SCAN+rVV10 is typically 25 to 35% too narrow, by our tests."], "structure": {"cell": {"a": 17.753, "b": 7.405, "c": 10.041, "beta": 89.93}, "sites": [["Ge", "4a", 0, 0.0583, 0], ["Ge", "4a", 0.0712, 0.4144, 0.6649], ["Ge", "4a", 0.1373, 0.1462, 0.2889], ["Ge", "4a", 0.2181, 0.3239, 0.95], ["Ge", "4a", 0.282, 0.1679, 0.5973], ["Ge", "4a", 0.3529, 0.3911, 0.2349], ["Ge", "4a", 0.4257, 0.0692, 0.8897], ["F", "4a", 0.0624, 0.1428, 0.4365], ["F", "4a", 0.069, 0.3287, 0.2165], ["F", "4a", 0.0784, 0.0234, 0.7126], ["F", "4a", 0.138, 0.4568, 0.9039], ["F", "4a", 0.1598, 0.143, 0.0077], ["F", "4a", 0.2186, 0.4269, 0.1117], ["F", "4a", 0.2189, 0.2257, 0.7831], ["F", "4a", 0.2802, 0.4941, 0.3898], ["F", "4a", 0.3004, 0.1954, 0.9901], ["F", "4a", 0.338, 0.023, 0.7026], ["F", "4a", 0.3481, 0.3659, 0.6574], ["F", "4a", 0.3734, 0.136, 0.4486], ["F", "4a", 0.4312, 0.4956, 0.3457], ["F", "4a", 0.4464, 0.3779, 0.0875], ["F", "4a", 0.4896, 0.1147, 0.292], ["F", "4a", 0.4931, 0.0079, 0.0452]], "relaxed_in": "r²SCAN+rVV10", "before_relaxation": {"source": "a calculated one from the Materials Project", "space_group": "Cc", "cell": {"a": 17.857, "b": 7.467, "c": 10.106, "beta": 90.28}, "sites": [["Ge", "4a", 0, 0.0585, 0], ["Ge", "4a", 0.0689, 0.414, 0.6655], ["Ge", "4a", 0.1359, 0.1488, 0.2887], ["Ge", "4a", 0.2175, 0.3238, 0.9453], ["Ge", "4a", 0.2814, 0.1691, 0.596], ["Ge", "4a", 0.3525, 0.3919, 0.2329], ["Ge", "4a", 0.4233, 0.069, 0.8887], ["F", "4a", 0.0611, 0.1419, 0.434], ["F", "4a", 0.0679, 0.3297, 0.2151], ["F", "4a", 0.0781, 0.0198, 0.7083], ["F", "4a", 0.1373, 0.4548, 0.8978], ["F", "4a", 0.1597, 0.1424, 0.0008], ["F", "4a", 0.2175, 0.4258, 0.1065], ["F", "4a", 0.219, 0.2261, 0.7785], ["F", "4a", 0.2788, 0.4941, 0.3853], ["F", "4a", 0.3001, 0.1971, 0.9864], ["F", "4a", 0.3377, 0.0237, 0.7017], ["F", "4a", 0.3474, 0.3656, 0.6562], ["F", "4a", 0.3714, 0.1361, 0.4472], ["F", "4a", 0.4299, 0.4937, 0.3464], ["F", "4a", 0.446, 0.3804, 0.0881], ["F", "4a", 0.4877, 0.113, 0.2912], ["F", "4a", 0.4916, 0.0087, 0.0439]]}}, "values": {"formation_energy_eV_per_atom": -2.31, "energy_above_hull_meV_per_atom": 9, "cohesive_energy_eV_per_atom": 4.16, "band_gap_eV": 4.95, "gap_is_direct": false, "least_direct_gap_eV": 4.97, "density_g_per_cm3": 4.09, "volume_Å3_per_atom": 14.35, "magnetic_order": "none", "dimensions_of_bonding": 2, "is_polar": true, "nearest_neighbours_Å": {"Ge–F": 1.79}, "neighbours": {"Ge1": "4 F (3 at 1.86 to 2.01 and 1 at 2.62 Å) [GeF₃ trigonal pyramid; 1 more F at 2.91 Å]", "Ge2": "3 F (1 at 1.92, 1 at 1.94 and 1 at 1.97 Å) [GeF₃ trigonal pyramid]", "Ge3": "3 F (1 at 1.81, 1 at 1.96 and 1 at 1.99 Å) [GeF₃ trigonal pyramid]", "Ge4": "6 F (4 at 1.79, 1 at 1.83 and 1 at 1.84 Å) [GeF₆ octahedron]", "Ge5": "4 F (1 at 1.81, 1 at 1.97 and 2 at 2.22 Å, the nearest two 86° apart) [GeF₄, all to one side, with angles of 81, 84, 86 and 163°]", "Ge6": "4 F at 1.94 to 2.23 Å [GeF₄, all to one side, with angles of 79 to 160°]", "Ge7": "5 F (3 at 1.88 to 2.03 and 2 at 2.46 to 2.61 Å) [GeF₃ trigonal pyramid; 1 more F at 3.05 Å]", "F1, F2, F11, F13, F15 and F16": "2 Ge at 1.92 to 2.03 Å (129 to 148° apart)", "F3, F9 and F10": "2 Ge (1 at 1.79 to 1.81 and 1 at 2.46 to 2.62 Å) (120 to 143° apart)", "F4, F5 and F6": "1 Ge at 1.79 Å", "F7, F8, F12 and F14": "2 Ge (1 at 1.83 to 1.88 and 1 at 2.16 to 2.23 Å) (131 to 148° apart)"}, "shortest_distances_of_other_pairs_Å": {"Ge–Ge": 3.57}, "lowest_mixture_of_other_formulas": [{"formula": "Ge3F8", "space_group": "P2_1/c", "share_of_atoms": 0.957, "formation_energy_eV_per_atom": -2.425, "structure_is_from": "the Materials Project"}, {"formula": "Ge", "share_of_atoms": 0.043}], "energy_above_that_mixture_meV_per_atom": 9}, "notes_on_the_results": {"notes": ["Through its 3 to 6 F, each Ge shares corners with 3 to 5 Ge (Ge–F–Ge 120 to 148°).", "The strongest bonds, judged by their lengths, form layers, and the shortest contact between those is Ge–F at 2.70 Å.", "The relaxed crystal is itself among the listed phases, one from the Materials Project, and the Materials Project or the COD lists a sample in its space group.", "No moments survive from a start with parallel spins.", "The band gap is indirect, from the zone-boundary point k = (1, 0, 0) to a point near k = (1, 0.4, 0). The least direct gap lies at a point near k = (1, 0.4, 0). Here k is in the reciprocal axes of the conventional cell."]}, "run_times": {"relaxation_and_ground_state": ["The learned potential PET-MAD, first guess at the structure, which DFT may not use (46 atoms): 15 s on 4 vCPUs (Intel Xeon).", "r²SCAN+rVV10 single point (46 atoms, 18 k-points, spin-polarised): 31 s on 16 vCPUs (AMD EPYC).", "r²SCAN+rVV10 relaxation, 2 runs (46 atoms): 41 s (60 k-points, 2 steps) and 53 s (18 k-points, 11 steps) on 16 vCPUs (AMD EPYC).", "r²SCAN+rVV10 single point with band energies, 2 runs (46 atoms, 18 k-points): 25 s (bands at 16 k-points) and 47 s (bands at 49 k-points) on 16 vCPUs (AMD EPYC).", "Together these used 54 vCPU-minutes."]}}